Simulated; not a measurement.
{"formula": "TiCoAl2", "space_group": "P4/mmm", "property": "magnetic moments under pressure", "method": {"name": "r²SCAN, from cells of slightly less and more volume with the shape and atoms relaxed, at 0 K", "program": "dft", "known_error": "In our tests of r²SCAN on three strongly magnetic metals, the net moment's fall with pressure was within 12% of the measured one in two of them, but three times too small in YFe₂, and in 29 crystals whose d ln m/d ln V was 1 or more, another meta-GGA found no magnetic order in half, and typically differed by a factor of two in the rest."}, "notes": ["The remaining notes are on the crystal's structure and ground state.", "r²SCAN puts the magnetic metals Cr, Fe and Co too low in energy beside many of their compounds, so one that has been made can seem unstable, most of all where that element is among its competing phases.", "r²SCAN can give a metal moments that are too large, or that the real one lacks, and can choose the wrong order."], "caution": "Some of these results are doubtful; see the notes after them.", "values": {"log_moment_slope_with_log_volume": null, "hydrostatic_bulk_modulus_GPa": 126}, "structure": {"cell": {"a": 2.837, "c": 6.85}, "sites": [["Ti", "1a", 0, 0, 0], ["Co", "1b", 0, 0, 0.5], ["Al", "2h", 0.5, 0.5, 0.2938]], "relaxed_in": "r²SCAN", "starting_structure": "a calculated one from the Alexandria database"}, "ground_state": {"method": "r²SCAN", "program": "dft", "energy_above_hull_meV_per_atom": 51, "magnetic_order": "antiferromagnetic", "kind_of_order_is_decided_in_this_method": false}, "notes_on_the_results": {"notes": ["With 2% less and more volume (steps of 0.02 in ln V), and the shape and atoms relaxed, in the same magnetic order, the pressure changes by +2.48 and −2.56 GPa, which is a bulk modulus of 126 GPa. Each 1% of volume changes a by 0.28% and c by 0.43%.", "The integral of the spin density's size, which is 0.39 μB per atom, changes by −19.59% when squeezed and by +7.25% when stretched. Those make no single slope, as where the spin state changes. The squeezed side alone gives a d ln m/d ln V of 9.80 and the stretched side 3.63, and neither counts as a result.", "The remaining notes are on the crystal's structure and ground state.", "The magnetic order is undecided, since the lowest states are too close to rank with confidence.", "In its magnetic order, a distortion strains the crystal by up to 0.9%, which is averaged out in the structure that is given."]}, "run_times": {"this_property": ["r²SCAN relaxation in a fixed cell, 8 runs (8 atoms, 720 k-points, spin-polarised): from 10 s (1 step) to 20 s (3 steps) on 16 vCPUs, summing to 2.0 min."]}}